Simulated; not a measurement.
{"formula": "Bi3In5S12", "space_group": "C2/m", "property": "point defect", "of": {"defect": "In on Bi's site", "site": ["Bi", "4i", 0.447, 0, 0.2902]}, "method": {"name": "DD-RSH-CAM supercell at one k-point, with the atoms held where r²SCAN left them after a search in PBEsol, and corrected for its size", "program": "VASP 6.6.1, with our DFT code for the band gap and the permittivities, and pydefect 0.10.1 for the correction"}, "notes": ["VASP then ran DD-RSH-CAM on four of the defect's structures and on the perfect cell, with the atoms held. Those are the states that were stable in r²SCAN or might become so, and the hybrid hasn't tested any other charge. The valence-band top is the perfect cell's highest level, moved by r²SCAN's step from its k-point to the true top, and the gap of 2.2 eV is DD-RSH-CAM's by our DFT code. These values leave out spin–orbit coupling, which narrows the ground state's gap by 0.12 eV. DD-RSH-CAM's share of exact exchange falls from 100% at short range to 11% at long range, which is the inverse of the crystal's electronic permittivity, and is half way between at 0.4 Å.", "Only the nearest neighbours are listed, so longer bonds may be left out.", "The remaining notes are on the crystal's structure and ground state.", "With spin–orbit coupling a gap in r²SCAN is usually too narrow, so it needn't be nearer the real one than the gap without."], "caution": "The crystal's structure or ground state is in some doubt; see the notes after the results.", "values": {"host_band_gap_eV": 2.23, "stable_charges": [0, -2], "further_charges_may_be_stable": true, "transition_levels": [{"charges": "0/-2", "above_valence_band_eV": 1.79, "below_conduction_band_eV": 0.44}]}, "structure": {"cell": {"a": 33.423, "b": 3.892, "c": 14.464, "beta": 90.36}, "sites": [["Bi", "4i", 0.1344, 0, 0.4855], ["Bi", "4i", 0.3228, 0, 0.7699], ["Bi", "4i", 0.447, 0, 0.2902], ["In", "2a", 0, 0, 0], ["In", "2c", 0, 0, 0.5], ["In", "4i", 0.0698, 0, 0.22], ["In", "4i", 0.2179, 0, 0.9161], ["In", "4i", 0.3264, 0, 0.2799], ["In", "4i", 0.4022, 0, 0.0059], ["S", "4i", 0.0057, 0, 0.3187], ["S", "4i", 0.0621, 0, 0.9013], ["S", "4i", 0.1144, 0, 0.6816], ["S", "4i", 0.1251, 0, 0.1028], ["S", "4i", 0.193, 0, 0.3482], ["S", "4i", 0.2217, 0, 0.7372], ["S", "4i", 0.2277, 0, 0.0902], ["S", "4i", 0.3185, 0, 0.4591], ["S", "4i", 0.3376, 0, 0.1016], ["S", "4i", 0.397, 0, 0.6897], ["S", "4i", 0.4472, 0, 0.4729], ["S", "4i", 0.4661, 0, 0.8947]], "relaxed_in": "r²SCAN", "starting_structure": "a calculated one from the Materials Project"}, "ground_state": {"method": "r²SCAN", "program": "our DFT code", "energy_above_hull_meV_per_atom": 10, "magnetic_order": "none"}, "notes_on_the_results": {"notes": ["Charges from 0 to −2 were calculated, in a supercell of 120 atoms whose images lie 11.7 Å apart. There, at one mean-value k-point, away from Γ, VASP relaxed eleven defect structures with PBEsol, and then, with r²SCAN, the best at each charge that the defect held. A relaxation stops, often at its first step in the second functional, once it is predicted to gain under 4 meV more in the first or 8 meV in the second, and that gain is counted. One that runs out of steps may have up to 50 meV left. The size correction (after Kumagai and Oba) uses a static permittivity of 28 to 62 by axis. Of three sites it is on the one that is lowest at a charge of −2, by 0.31 and 0.52 eV in PBEsol. Its other charges were started only there, and on another site its levels may differ.", "As the Fermi level rises through the gap, the defect's charge goes from 0 to −2. (0/−2) lies 1.79 eV above the valence-band top and 0.44 eV below the conduction-band bottom. It takes more than one electron at once, but there the charge −1 lies 0.07 eV higher, so near that a negative U isn't shown. No positive state was found to be stable in the gap.", "Counting from the valence-band top, the study from r²SCAN's energies, in HSE06's gap of 2.1 eV, has (0/−2) at 1.71 eV. That puts (0/−2) 0.38 eV below HSE06's conduction-band bottom.", "At a charge of −2, it has 7 S at 2.89 to 3.24 Å, where Bi had 7 S at 2.64 to 3.40 Å, and lies 0.3 Å off the site. At a charge of 0, it has 5 S at 2.49 to 2.65 Å, where Bi had 5 S at 2.64 to 2.86 Å, and lies 0.5 Å off the site.", "No run was made at a positive charge, since the search stops where PBEsol shows no level of the defect's own for more holes, so such a state isn't ruled out.", "The remaining notes are on the crystal's structure and ground state.", "The ground state's band edges weren't searched for again with spin–orbit coupling, so its gap with that may be too wide.", "Spin–orbit coupling narrows the gap in r²SCAN little, if at all. In our tests on such compounds of Pb, Bi or Po, that gap was typically 20 to 30% narrower than HSE06's, which may itself be too wide."], "on_the_method": {"known_error": "This sort of defect wasn't checked systematically, but donors' levels deeper than 0.1 eV were 0.4 eV from measured ones on average, and anion vacancies' 0.2 eV."}}, "run_times": {"this_property": ["Our DFT code, r²SCAN DFPT permittivity and Born charges with their ground state (40 atoms, 40 k-points, further k-points of its own for the field's response): 3.8 min on 16 vCPUs (AMD EPYC).", "Our DFT code, RPA@r²SCAN dielectric matrix at one q-point with its ground state (40 atoms, 3 k-points, 3,925 empty bands, 100 eV screening cutoff): 12 min on 16 vCPUs (Intel Xeon).", "Our DFT code, DD-RSH-CAM single point (40 atoms, 10 k-points): 3.9 min on 32 vCPUs (Intel Xeon).", "Our DFT code, DD-RSH-CAM's screened stand-in single point with band energies (40 atoms, 10 k-points, bands at 4 k-points): 7.3 min on 32 vCPUs (Intel Xeon).", "Our DFT code, r²SCAN single point (40 atoms, 20 k-points): 7 s on 16 vCPUs (AMD EPYC).", "Our DFT code, HSE06 single point with band energies (40 atoms, 10 k-points, bands at 4 k-points): 4.7 min on 32 vCPUs (AMD EPYC).", "Our DFT code, r²SCAN single point with band energies (40 atoms, 40 k-points, bands at 4 k-points): 12 s on 16 vCPUs (AMD EPYC).", "Our DFT code, r²SCAN DFPT Γ-point phonons, permittivity and Born charges with their ground state (40 atoms, 40 k-points, further k-points of its own for the field's response): 10 min on 16 vCPUs (AMD EPYC).", "Our DFT code, r²SCAN DFPT Γ-point phonons with their ground state (40 atoms, 96 k-points): 39 min on 16 vCPUs (AMD EPYC).", "pydefect, finite-size charge corrections, 24 runs: 2 to 8 s each on 4 vCPUs, summing to 83 s.", "Its runs, timed or not, include those on the perfect crystal, and the semilocal search for the defect's structures."]}}